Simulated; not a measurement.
{"formula": "Ti2WAu", "space_group": "P4/mmm", "property": "Mössbauer parameters", "of": {"nucleus": "197Au"}, "method": {"name": "r²SCAN", "program": "dft", "known_error": "Those of linear gold(I) were 11 to 38% too small, and those of square-planar gold(III) up to 1.9 mm/s off, most of all where the measured one is near zero."}, "notes": ["Spin–orbit coupling is left out, which can move the gradients at and beside W and Au. In our tests it moved some heavy elements' by next to nothing, and Bi's in Bi₂Se₃ by over half.", "The line was fitted to shifts from −1.47 to +2.45 mm/s, so one outside that range may be further off."], "values": {"sites": {"Au": {"isomer_shift_mm_per_s": null, "quadrupole_splitting_mm_per_s": -2.75, "Vzz_1e21_V_per_m2": -25.9, "asymmetry": 0, "Vzz_axis": "along c (towards a neighbouring W)"}}}, "structure": {"cell": {"a": 3.225, "c": 6.274}, "sites": [["Ti", "2g", 0, 0, 0.2333], ["W", "1c", 0.5, 0.5, 0], ["Au", "1d", 0.5, 0.5, 0.5]], "relaxed_in": "r²SCAN", "starting_structure": "a calculated one from the Alexandria database"}, "ground_state": {"method": "r²SCAN", "program": "dft", "energy_above_hull_meV_per_atom": 36, "magnetic_order": "none"}, "notes_on_the_results": {"notes": ["The parameters are for atoms at rest. Velocities are for the γ ray of 77.3 keV. The splitting has the sign of eQVzz, for the ground level's tabulated quadrupole moment Q of +547 mb (Stone, IAEA, INDC(NDS)-0833, 2021).", "At Au the isomer shift comes out as +5.32 mm/s.", "By Löwdin's projections in the DFT code, Au's d orbitals hold 9.56 electrons, and dxy + dx²−y² − (dxz + dyz)/2 − dz² is +0.05, with z along the axis of Vzz. These counts move charge from anions to cations, so they compare only between sites with like neighbours, and to about 0.03 electron. A positive imbalance makes Vzz more positive, but uneven p orbitals, which aren't counted, often outweigh it.", "The isomer shift is against a source in Pt, from the density at the nucleus by a straight line that is fitted to the measured shifts of 12 sites. It misses those by nearly a fifth of their range, so the shift isn't given as a value."]}, "run_times": {"this_property": ["r²SCAN single point with electric field gradients (4 atoms, 15,000 k-points): 73 s on 4 vCPUs (Intel Xeon).", "r²SCAN single point with electric field gradients on a coarser k-mesh as a check (4 atoms, 5,832 k-points): 50 s on 4 vCPUs (Intel Xeon).", "r²SCAN single point (4 atoms, 3,150 k-points): 17 s on 4 vCPUs (AMD EPYC).", "Together these used 9.3 vCPU-minutes."]}}